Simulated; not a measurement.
{"formula": "RbOCN", "space_group": "Ima2", "property": "effective masses", "method": {"name": "r²SCAN without spin–orbit coupling or phonons, as the bare bands' conductivity masses, averaged over each edge's carriers at 300 K", "program": "The DFT code and BoltzTraP2 26.3.1", "known_error": "We have no test on bands as narrow as its holes', whose masses depend strongly on the functional, and whose real carriers often hop as small polarons, while in our tests the electrons' masses of 12 semiconductors were 8% off HSE06's."}, "notes": ["A carrier's mass is the harmonic mean over directions.", "The distance to the next band is the least at one k-point, among the states within 0.1 eV of the edge.", "Coordinates of k are in the reciprocal axes of the conventional cell.", "The remaining notes are on the crystal's structure and ground state.", "The gap in r²SCAN is typically 20 to 30% too narrow, by our tests."], "caution": "The crystal's structure or ground state is in some doubt; see the notes after the results.", "values": {"electron_mass_mₑ": 0.57, "electron_masses_by_direction_mₑ": {"along a": 0.54, "along b": 0.59, "along c": 0.6}, "electron_density_of_states_mass_mₑ": 0.57, "effective_density_of_conduction_states_at_300_K_per_cm3": 1.1e+19, "conduction_bottom_at": "Γ", "distance_to_the_next_conduction_band_eV": 2.3, "hole_mass_mₑ": 4.2, "hole_masses_by_direction_mₑ": {"along c": 2.8, "along b": 2.9, "along a": 39}, "hole_density_of_states_mass_mₑ": 5.1, "effective_density_of_valence_states_at_300_K_per_cm3": 2.9e+20, "valence_top_at": "zone-boundary point k = (1, 0, 0)", "distance_to_the_next_valence_band_eV": 0.07}, "structure": {"cell": {"a": 7.391, "b": 6.242, "c": 6.299}, "sites": [["Rb", "4a", 0, 0, 0], ["C", "4b", 0.25, 0.0009, 0.4974], ["O", "4b", 0.25, 0.6363, 0.1351], ["N", "4b", 0.25, 0.1337, 0.3623]], "relaxed_in": "r²SCAN", "starting_structure": "a calculated one from the Materials Project"}, "ground_state": {"method": "r²SCAN", "program": "dft", "energy_above_hull_meV_per_atom": 29, "magnetic_order": "none"}, "notes_on_the_results": {"notes": ["The remaining notes are on the crystal's structure and ground state.", "The crystal lies 29 meV per atom above another structure of this formula, one from our own calculations in space group R-3c."]}, "run_times": {"this_property": ["r²SCAN single point with band energies, 2 runs (8 atoms, 4×4×4 k-mesh): 6 s (bands at 64 k-points) and 7 s (bands at 111 k-points) on 4 vCPUs (AMD EPYC).", "r²SCAN single point with band energies, 3 runs (8 atoms, 4×4×4 k-mesh): from 9 s (bands at 289 k-points) to 13 s (bands at 320 k-points) on 16 vCPUs, summing to 31 s.", "BoltzTraP2, band interpolation and Boltzmann transport (8 atoms, 5 bands, 424 irreducible k-points): 6 s on 4 vCPUs (Intel Xeon).", "Together these used 9.5 vCPU-minutes."]}}